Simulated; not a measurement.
{"step": "Ru(acac)2(CO)2* → Ru(acac)(CO)2* + acac*", "covered_by": "H*, 8 in the cell, or 5.0 a nm²", "abbreviations": {"acac": "acetylacetonate, C5H7O2"}, "face": "Ru(0001)", "about": "Part of a network of reactions for the thermal atomic layer deposition of Ru on itself. The slab was cut from the crystal at rev-vdW-DF2's lattice (a = 2.711, c = 4.276 Å), and is 6.4 Å thick, with its lowest 50% of atoms held. In rev-vdW-DF2's tests of this slab with Cl, CO and an adatom, a finer k-mesh than the energies' moved an energy of adsorption by up to 0.01 eV (0.5%), a wider cell (where the site was the same) by 0.01 eV (0.6%), and more held layers by 0.07 eV (3.3%), where the percentages are of those energies' mean size.", "method": "Plane-wave PAW DFT in our DFT code. rev-vdW-DF2 made the structures and vibrations, from starts that learned potentials proposed, and r²SCAN+rVV10, optB88-vdW and RPBE are single points on those structures. optB88-vdW is close kin to rev-vdW-DF2, so their agreement shows little. RPBE has no dispersion, so it binds large fragments too weakly, to the slab and to each other. A star marks what is adsorbed. Energies are electronic, with no zero-point energy unless they say so. PET-MAD ran with D3 dispersion. The slab is Ru100, with its lowest 50 atoms held, in a cell of 1.59 nm² by 27.5 Å, with a dipole correction. Its k-mesh is 2×2 shifted for structures and 3×3 shifted for energies, which are extrapolated from a Gaussian smearing of 0.2 eV. Each energy had a search for lower electronic states. rev-vdW-DF2's also tested for a magnet, and the other methods have spin only where it found one. In a bond or a structure the slab's atoms are marked (s) and the layer's (l), and z is from the slab's highest atom under the layer alone. Atoms count as bonded within 1.22 times the sum of their covalent radii plus 0.1 Å, and hollows of different stacking aren't told apart. Wavenumbers are with the slab held still, so by the reduced mass the stretch of a bond to one of its atoms is too low, by up to about half where that atom is much the lighter. The layer is held still too, so the stretch of a heavy atom's bond to one of its light atoms can be several times too low. The layer's copies are spectators, and whatever the equation names is added to them. Every structure has that same count, which stay whole on the slab but are arranged anew, and its energy is taken against the layer alone, as its own search arranged it, which needn't be the lowest way. What is added can squeeze the spectators into the rest of a small cell, which can cost more than on a wide face at this coverage. Only a metal atom that is added, bare or in a complex, may bond to spectators, and not if one of its ligands is their like. Any other bond to one counts as another species, and so as another step. Whether such a layer would form, or last at a process's temperature, isn't tested here. Each reactant and product is at its lowest found, in a cell of its own with the whole layer. But Ru(acac)2(CO)2* was sought by landing the free molecule, so a lower form may lie behind a barrier. A path may pass through such a form, and the values still count from the given one.", "the_layer_alone_in_rev-vdW-DF2": {"copies_by_their_bonds": {"H to 3 Ru": 8}}, "search": "The learned potential PET-MAD began 32 scans, tried tops in 48 further arrangements of the spectators, and refined the lowest. DFT tried 3 of its lowest paths, and a lower one may exist. Moves between sites, of the spectators too, are taken to be faster than the step.", "known_errors": ["Against 15 barriers of small molecules on Ru, Rh, Ir and NiAl, derived from measurements (three are those of functionals that match molecular beams, one of them RPBE), the mean absolute error was 0.41 eV (46% of the mean size) in rev-vdW-DF2, 0.50 (55%) in r²SCAN+rVV10, 0.35 (39%) in optB88-vdW and 0.16 (18%) in RPBE. On average rev-vdW-DF2 put the 7 from the gas 0.56 eV (77%) too low, the 5 splittings on the surface 0.29 eV (31%) too low and the 3 recombinations 0.28 eV (22%) too high. In rev-vdW-DF2, 29 differences between them of over 0.2 eV (0.87 on average) were 58% off, and 86% had the right sign. So rev-vdW-DF2 missed our pass mark (0.2 eV and 25%, with differences under 50% off and 85% right in sign). RPBE met it. Trends between faces are barely tested. No measured case had a halogen, a precursor or a large ligand, or was on Mo or a silicide.", "In all 26 whole reactions that were checked against tabulated enthalpies (of metal halides, carbonyls and RuO₄), all four methods put the way from the gaseous precursor to the film too far uphill, by a mean 1.6 to 1.9 eV a molecule (47% to 57% of the mean size). Their spread doesn't show this error, and how it's shared among the steps is unknown.", "That check is of clean faces. Among spectators only two values were checked, water's binding among O on Ru and CO's barrier to burning among O on Rh (with 0.44 of a layer, against the measured 0.5), and the mean absolute error was 0.18 eV (20% of the mean size) in rev-vdW-DF2, 0.33 (37%) in r²SCAN+rVV10, 0.18 (21%) in optB88-vdW and 0.27 (30%) in RPBE. These are too few for a pass.", "A lower arrangement may exist. A fragment that is no step's reactant has seldom had such a start.", "Of 161 random states and tops on covered faces, a search twice as long from another seed found one lower by over 0.1 eV for 29 (18%), by 1.12 eV at most, and only a higher one for 25. It found one for 1 of the 2 that had none.", "In 14 random cases with no spin in the narrower cells, VASP's r²SCAN+rVV10 gave the saddles' heights over their two ends within 0.008 eV of this program's on average (1.0% of their mean size), and 0.04 eV at worst."], "outcome": "The top is a saddle that was converged on DFT's forces, with a negative curvature along its mode. DFT relaxations from its two sides gave the structures before and after it. Those could stop at 0.05 eV/Å, so either may be a shelf and no true minimum. It's the highest point of a path of several stages, not all of which DFT followed. The reactants are still whole on both sides of this saddle, so it only changes how they're bound. A further search went on from there towards the products, and its top lies 0.31 eV lower in rev-vdW-DF2, though that is no converged saddle.", "top_above_the_reactants_eV": {"covered": {"rev-vdW-DF2": 0.67, "r²SCAN+rVV10": 0.69, "optB88-vdW": 0.66, "RPBE": 0.84, "range": "0.18 eV, 25% of their mean size (0.03 eV without RPBE)"}, "clean": {"rev-vdW-DF2": 0.7, "r²SCAN+rVV10": 0.76, "optB88-vdW": 0.62, "RPBE": 0.78}}, "top_above_the_free_molecule_eV": {"covered": {"rev-vdW-DF2": -2.01, "r²SCAN+rVV10": -2.75, "optB88-vdW": -1.98, "RPBE": 1.51, "range": "4.26 eV, 207% of their mean size (0.77 eV without RPBE)", "signs": "differ, but only by RPBE's"}, "clean": {"rev-vdW-DF2": -2.18, "r²SCAN+rVV10": -2.94, "optB88-vdW": -2.14, "RPBE": 1.31}}, "rise_of_the_top_from_the_clean_face_eV": {"rev-vdW-DF2": 0.17, "r²SCAN+rVV10": 0.19, "optB88-vdW": 0.15, "RPBE": 0.21, "range": "0.06 eV, 33% of their mean size (0.04 eV without RPBE)", "signs": "agree"}, "entrance": "PET-MAD pressed the molecule through the layer onto the slab and lifted it off in several ways, and DFT relaxed only the highest point of the lowest one or two, with the height of its centre held and springs that keep its bonds from stretching far, which can raise it. A point whose layer then moved by over 0.8 Å is passed over, so the easiest way in may be lower. It lay 2.3 Å from the slab, and at -0.65 eV against the free molecule in rev-vdW-DF2. So no clear barrier over the gas was seen, but the potential may hide one further in.", "rates": {"about": "By transition-state theory, at kT/h over the highest in free energy of the top and the two sides, with no tunnelling, diffusion or count of equivalent paths. Where two fragments meet, a constant is per site, and is to be multiplied by both coverages. The adsorbate's atoms vibrate harmonically on a rigid slab, with imaginary modes and those under 50 cm⁻¹ raised to that, which understates the entropy of what is loosely bound. They leave out the layer's own vibrations and the entropy of its arrangements. The products apart have no energy here, so no rise to them is counted.", "°C": [200, 300, 400], "forward": {"rev-vdW-DF2_zero_point_change_to_the_top_eV": -0.04, "rev-vdW-DF2_prefactor_over_the_top_at_300_°C_per_s": "9.6e+12", "log10_rate_constant_per_s": {"rev-vdW-DF2": [6.2, 7.4, 8.3], "r²SCAN+rVV10": [6.0, 7.3, 8.2], "optB88-vdW": [6.3, 7.5, 8.3], "RPBE": [4.3, 5.9, 7.0], "range": [2.0, 1.6, 1.3], "range_without_RPBE": [0.3, 0.2, 0.1]}}, "from_the_gas": {"about": "Of an ideal gas that is trapped at every collision, and then either leaves or takes this step, on 15 sites a nm². It assumes a free way to where the path begins, which may be a ready hole in the layer, so the real chance may be orders of magnitude lower.", "collisions_per_site_and_s_at_10_Pa": [4300.0, 3900.0, 3600.0], "log10_chance_per_collision_if_the_way_in_is_free": {"rev-vdW-DF2": [0.0, 0.0, 0.0], "r²SCAN+rVV10": [0.0, 0.0, 0.0], "optB88-vdW": [0.0, 0.0, 0.0], "RPBE": [-23.8, -21.0, -19.1], "range": [23.8, 21.0, 19.1], "range_without_RPBE": [0.0, 0.0, 0.0]}}}, "in_rev-vdW-DF2": {"apart": {"Ru(acac)2(CO)2*": "Ru to 1 Ru; O to 1 Ru (×3); C to 1 Ru (×2); C to 2 Ru"}, "along_the_path": {"before": {"eV_against_the_top_on_the_structures_mesh": -0.61, "parting_Ru1–O7_Å": 2.11, "bonded": "Ru to 1 Ru; O to 1 Ru (×3); C to 1 Ru; H to 1 Ru; C to 2 Ru"}, "top": {"eV_against_the_top_on_the_structures_mesh": 0.0, "parting_Ru1–O7_Å": 2.09, "bonded": "Ru to 2 Ru; C to 1 Ru (×3); O to 1 Ru (×3)"}, "after": {"eV_against_the_top_on_the_structures_mesh": -0.16, "parting_Ru1–O7_Å": 2.1, "bonded": "Ru to 2 Ru; C to 1 Ru (×4); O to 1 Ru (×3); O to 2 Ru"}}, "at_the_top": {"bonds_to_the_slab_Å": {"Ru1–Ru(s)": [2.74, 3.09], "C6–Ru(s)": [2.3], "O7–Ru(s)": [2.14], "C8–Ru(s)": [2.24], "O15–Ru(s)": [2.09], "C30–Ru(s)": [1.92], "O31–Ru(s)": [2.32]}, "own_bonds_Å": {"C2–C6": 1.52, "Ru1–O7": 2.09, "C6–O7": 1.35, "C6–C8": 1.46, "C8–C10": 1.42, "C10–C11": 1.51, "C10–O15": 1.33, "C16–C20": 1.51, "Ru1–O21": 2.13, "C20–O21": 1.28, "C20–C22": 1.41, "C22–C24": 1.4, "C24–C25": 1.5, "Ru1–O29": 2.06, "C24–O29": 1.3, "Ru1–C30": 2.09, "C30–O31": 1.23, "Ru1–C32": 1.83, "C32–O33": 1.16}, "bader_charge_e": -0.97, "bader_charges_e": {"Ru1": 1.1, "C2": 0.01, "C6": 0.51, "O7": -1.04, "C8": -0.12, "C10": 0.59, "C11": 0.02, "O15": -1.07, "C16": 0.01, "C20": 0.77, "O21": -1.07, "C22": -0.05, "C24": 0.69, "C25": 0.01, "O29": -1.09, "C30": 0.57, "O31": -1.11, "C32": 0.99, "O33": -1.1}, "work_function_eV": {"the_layer_alone": 5.3, "with_it": 4.12}, "wavenumbers_cm-1": "125i 26 37 53 60 63 69 77 84 93 110 121 137 146 152 180 189 205 217 222 227 242 252 267 269 277 285 302 329 346 372 374 408 416 430 456 483 485 504 524 531 555 598 609 628 635 673 785 792 852 861 909 929 953 978 987 987 999 1003 1011 1013 1118 1172 1190 1248 1269 1307 1318 1339 1343 1344 1355 1393 1400 1408 1410 1413 1418 1423 1428 1439 1497 1508 1539 1981 2804 2883 2930 2938 2951 2971 2990 3012 3015 3029 3039 3042 3054 3099", "to_the_nearest_spectators_Å": ["H14–H(l) 2.77", "H14–H(l) 2.88", "H27–H(l) 2.93"], "structure_Å": "Ru1 0.00 0.00 2.58; C2 -3.19 2.89 2.87; H3 -2.98 2.94 3.95; H4 -3.98 2.15 2.69; H5 -3.55 3.88 2.55; C6 -1.90 2.48 2.17; O7 -1.71 1.15 2.19; C8 -0.85 3.50 2.20; H9 -1.20 4.44 2.64; C10 0.57 3.37 2.22; C11 1.36 4.38 3.02; H12 1.35 4.05 4.08; H13 2.40 4.44 2.68; H14 0.91 5.38 2.97; O15 1.24 2.28 1.87; C16 1.89 2.00 6.00; H17 2.17 1.42 6.89; H18 2.71 2.70 5.80; H19 0.98 2.57 6.22; C20 1.67 1.10 4.81; O21 0.61 1.31 4.15; C22 2.66 0.14 4.53; H23 3.50 0.11 5.22; C24 2.77 -0.72 3.43; C25 4.02 -1.50 3.24; H26 4.62 -1.55 4.16; H27 3.80 -2.52 2.87; H28 4.65 -1.01 2.46; O29 1.86 -0.89 2.51; C30 -0.86 -1.71 1.73; O31 -1.34 -2.75 2.16; C32 -0.71 -0.89 4.02; O33 -1.17 -1.43 4.94; Ru(s) -0.57 -0.85 0.04; Ru(s) 0.80 1.49 -0.01; Ru(s) -1.97 1.48 0.10; Ru(s) -0.58 3.84 0.00; Ru(s) -1.91 -3.24 -0.03; H(l) 2.16 6.94 1.06; H(l) -0.59 6.92 1.06; H(l) 3.47 -4.80 1.07"}}, "notes": ["On the clean face, the reactants are still whole on both sides of the saddle, so it only changes how they're bound.", "In RPBE the reactant lies above the free molecule at this structure, so barriers and rates from that state mean little there."], "run_times": ["a search for a fragment's layers with the learned potential PET-MAD (138 atoms): 2,236 s on 16 vCPUs (AMD EPYC).", "anneals by molecular dynamics, and relaxations with a learned potential, and not DFT (108 atoms): 97 s on one shared H100.", "relaxations with a learned potential, and not DFT (108 atoms): 1 s on one shared H100.", "rev-vdW-DF2 relaxation of a slab in our DFT code, 5 runs (108 atoms): 61 to 143 s each on 16 vCPUs (AMD EPYC).", "rev-vdW-DF2 single point on a slab in our DFT code, with a search for lower electronic states, 4 runs (108 to 141 atoms): 52 to 1,785 s each on 16 vCPUs (AMD EPYC, Intel Xeon).", "a search for a fragment's poses with the learned potential PET-MAD (133 atoms): 1,183 s on 16 vCPUs (AMD EPYC).", "a search for a step's saddles with the learned potential PET-MAD, 4 runs (133 to 141 atoms): 2,156 to 5,067 s each on 16 vCPUs (AMD EPYC, Intel Xeon).", "a search for a fragment's poses among spectators with the learned potential PET-MAD (141 atoms): 2,069 s on 16 vCPUs (Intel Xeon).", "rev-vdW-DF2 search for a saddle and its ends in our DFT code, with the learned potential PET-MAD choosing the steps, 2 runs (141 atoms): 2,981 to 21,978 s each on 16 vCPUs (AMD EPYC, Intel Xeon).", "r²SCAN+rVV10 single point on a slab in our DFT code, with a search for lower electronic states, 2 runs (108 to 141 atoms): 416 to 955 s each on 16 vCPUs (AMD EPYC, Intel Xeon).", "optB88-vdW single point on a slab in our DFT code, with a search for lower electronic states, 2 runs (108 to 141 atoms): 87 to 190 s each on 16 vCPUs (AMD EPYC, Intel Xeon).", "RPBE single point on a slab in our DFT code, with a search for lower electronic states, 2 runs (108 to 141 atoms): 66 to 233 s each on 16 vCPUs (AMD EPYC, Intel Xeon).", "rev-vdW-DF2 relaxation of a held top in our DFT code, with the learned potential PET-MAD choosing the steps (141 atoms): 208 s on 16 vCPUs (AMD EPYC).", "rev-vdW-DF2 force constants of an adsorbate by finite differences in our DFT code, 6 runs (141 atoms): 1,564 to 5,751 s each on 16 vCPUs (AMD EPYC, Intel Xeon)."]}